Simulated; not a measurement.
{"material": "amorphous B₀.₈Sn₀.₂O₁.₆ on 4H-SiC", "family": "amorphous insulators on GaN and silicon carbide", "design": {"channel": "4H-SiC", "host": "B", "guest": "Sn", "share": 0.2, "nitrogen": 0}, "what": "one cell of amorphous B₀.₈Sn₀.₂O₁.₆", "formula": "Sn10B40O80", "method": "Quenched from the melt with the learned potential PET-MAD, which also gave the vibrations, and relaxed with its cell in r²SCAN (our DFT code). The gap with vibrations is from one snapshot, so its difference from the gap at rest is noisy. A gap is at Γ. It passes over one filled level for every 20 anions, and up to as many empty ones that are spread over fewer than ten atoms. The optical permittivity is from r²SCAN in VASP.", "check_against_measurements": {"summary": "Barriers for holes were compared with 18 photoemission values from three groups, mostly of simple oxides on GaN. A change of insulator within one group's values was 0.63 eV off, against 1.03 eV for predicting no change, but among the metal oxides alone it was hardly better than predicting no change. Barriers for electrons failed the same check (1.6 eV off, no better than no change), and oxynitrides, the interface's own dipole and the other properties are unchecked.", "properties": {"barrier for holes": {"bar": "missed, with an error in a change of 0.63 eV, where 0.5 was allowed and predicting no change gives 1.03", "least_change_taken_as_resolved": "0.65 eV"}}, "failed": {"barrier for electrons": "an error in a change of 1.63 eV, against a bar of 0.50 and 1.60 for predicting no change"}}, "known_limit": "Against 12 measured cases on GaN and SiC, ten of this method's conduction edges were within about 0.8 eV, as often high as low. MgO's was about 3 eV too low, and that of an oxide of Al and Ti 1.5 eV too high. So a change in the barrier for electrons between insulators was no better than predicting none.", "caveats": ["By our own rule, a cell is partly crystallised if its cations' strongest Bragg peak is over half a perfect crystal's. Glassy ones have 0.15 to 0.4 of it, and some lie between.", "The hybrid's gaps of these glasses can miss those of real films by about 2 eV either way. Silica's is 9.9 eV against a measured 8.9 (Afanas'ev and Stesmans, 2000), and MgO's barriers on GaN are 2.3 eV for holes and 0.1 for electrons, against a measured 1.2 and 2.8 (Supardan and colleagues, 2019)."], "quench_ps": 14.1, "partly_crystallised": false, "density_g_cm3": 2.461, "optical_permittivity_zz": 2.244, "gap_ev": {"r2scan": 3.832, "hse06": 4.981, "dielectric_dependent_pbe0": 7.765, "dielectric_dependent_pbe0_with_vibrations": 7.243}, "cations": {"B": {"anions_around": 3.025, "median_bond_angstrom": 1.368}, "Sn": {"anions_around": 5.2, "median_bond_angstrom": 1.984}}, "largest_force_left_ev_angstrom": 0.049, "structure_from_learned_potential": {"lattice_angstrom": [[12.66, 0.0, 0.0], [0.0, 12.66, 0.0], [0.0, 0.0, 12.66]], "sites_fractional": [["O", 0.5593, 0.8151, 0.222], ["B", 0.1777, 0.7437, 0.696], ["B", 0.5772, 0.7813, 0.5411], ["O", 0.8343, 0.9792, 0.1658], ["O", 0.8568, 0.3801, 0.8198], ["O", 0.7534, 0.6221, 0.6245], ["O", 0.1522, 0.2087, 0.3264], ["O", 0.3535, 0.9496, 0.6888], ["B", 0.4768, 0.2131, 0.9999], ["O", 0.7472, 0.6629, 0.2183], ["B", 0.5687, 0.4722, 0.553], ["O", 0.0199, 0.2848, 0.6657], ["O", 0.1053, 0.3882, 0.4832], ["Sn", 0.9621, 0.3469, 0.5302], ["O", 0.5037, 0.4814, 0.8515], ["O", 0.526, 0.2642, 0.9182], ["O", 0.2995, 0.2815, 0.5539], ["O", 0.5628, 0.671, 0.3392], ["B", 0.8507, 0.9086, 0.2467], ["O", 0.3173, 0.0381, 0.1751], ["O", 0.0129, 0.1747, 0.5221], ["O", 0.9412, 0.3688, 0.2059], ["Sn", 0.7904, 0.2516, 0.7581], ["O", 0.5211, 0.0265, 0.6641], ["O", 0.2973, 0.8871, 0.5246], ["B", 0.7496, 0.7031, 0.1184], ["O", 0.8476, 0.4742, 0.56], ["O", 0.6734, 0.9398, 0.7241], ["B", 0.7637, 0.4004, 0.5761], ["B", 0.1452, 0.9455, 0.0139], ["B", 0.2732, 0.8139, 0.4511], ["Sn", 0.2645, 0.2812, 0.4044], ["O", 0.1034, 0.1123, 0.6747], ["O", 0.9446, 0.6249, 0.6138], ["B", 0.1621, 0.4658, 0.4329], ["O", 0.198, 0.9013, 0.1001], ["B", 0.5388, 0.6284, 0.4418], ["B", 0.9673, 0.2717, 0.1639], ["O", 0.6419, 0.3076, 0.7764], ["B", 0.6208, 0.2655, 0.8718], ["O", 0.199, 0.0465, 0.0152], ["O", 0.3941, 0.1471, 0.9759], ["B", 0.9658, 0.7999, 0.346], ["B", 0.414, 0.0321, 0.6519], ["B", 0.1897, 0.3924, 0.8601], ["O", 0.0932, 0.8069, 0.679], ["O", 0.8198, 0.6354, 0.7976], ["Sn", 0.2531, 0.2094, 0.9417], ["O", 0.2493, 0.4339, 0.3791], ["B", 0.7165, 0.1105, 0.9532], ["O", 0.3043, 0.5294, 0.7152], ["O", 0.5472, 0.8459, 0.621], ["O", 0.1521, 0.4827, 0.8185], ["B", 0.3615, 0.2227, 0.6212], ["O", 0.3335, 0.8089, 0.3608], ["B", 0.9815, 0.902, 0.8914], ["Sn", 0.4112, 0.4191, 0.7441], ["B", 0.2496, 0.9989, 0.1069], ["B", 0.8499, 0.5846, 0.589], ["B", 0.9696, 0.0932, 0.8639], ["O", 0.6945, 0.7945, 0.0923], ["B", 0.6042, 0.517, 0.849], ["O", 0.9448, 0.8105, 0.8521], ["O", 0.8829, 0.8576, 0.6171], ["O", 0.6716, 0.4971, 0.9315], ["O", 0.1937, 0.7418, 0.466], ["O", 0.6615, 0.4161, 0.572], ["O", 0.2776, 0.7801, 0.6806], ["O", 0.9616, 0.8256, 0.4498], ["B", 0.7404, 0.0095, 0.1218], ["B", 0.3071, 0.8722, 0.6322], ["O", 0.4102, 0.6994, 0.2336], ["O", 0.0719, 0.9017, 0.9537], ["O", 0.1344, 0.5695, 0.4419], ["O", 0.6987, 0.032, 0.8823], ["B", 0.6341, 0.8575, 0.1546], ["O", 0.1566, 0.645, 0.7372], ["O", 0.9956, 0.1877, 0.2259], ["O", 0.7675, 0.8759, 0.3067], ["O", 0.9464, 0.5125, 0.3223], ["O", 0.4983, 0.2306, 0.1038], ["O", 0.8093, 0.6602, 0.0421], ["O", 0.945, 0.482, 0.9827], ["O", 0.9526, 0.0003, 0.5249], ["O", 0.2469, 0.649, 0.3114], ["B", 0.5087, 0.7305, 0.2616], ["O", 0.5084, 0.6981, 0.5173], ["Sn", 0.962, 0.3357, 0.9295], ["O", 0.759, 0.1056, 0.7152], ["B", 0.1893, 0.653, 0.4036], ["B", 0.9293, 0.4067, 0.3066], ["O", 0.9043, 0.3383, 0.3869], ["O", 0.4122, 0.2692, 0.7031], ["B", 0.7113, 0.0293, 0.7734], ["O", 0.4842, 0.4662, 0.6117], ["O", 0.2928, 0.3593, 0.8647], ["O", 0.831, 0.6307, 0.417], ["O", 0.9262, 0.9958, 0.8754], ["O", 0.9618, 0.2522, 0.0591], ["Sn", 0.7274, 0.7337, 0.3569], ["B", 0.2097, 0.5527, 0.7559], ["B", 0.0478, 0.1886, 0.6265], ["O", 0.9506, 0.8714, 0.2654], ["B", 0.0589, 0.1611, 0.307], ["O", 0.3803, 0.2302, 0.3165], ["B", 0.9183, 0.6114, 0.3528], ["B", 0.5822, 0.9369, 0.6687], ["B", 0.3264, 0.72, 0.2987], ["O", 0.8098, 0.3031, 0.5985], ["O", 0.5687, 0.5287, 0.4573], ["O", 0.7429, 0.0936, 0.0543], ["Sn", 0.9499, 0.7515, 0.7081], ["B", 0.1424, 0.1209, 0.7763], ["O", 0.3684, 0.1161, 0.604], ["O", 0.1199, 0.3193, 0.9047], ["B", 0.9976, 0.0768, 0.4677], ["O", 0.709, 0.2157, 0.9201], ["Sn", 0.3613, 0.1902, 0.1695], ["O", 0.0774, 0.1008, 0.8602], ["O", 0.9793, 0.6952, 0.3188], ["O", 0.9144, 0.1859, 0.8559], ["B", 0.7352, 0.6125, 0.7314], ["Sn", 0.8173, 0.5514, 0.9361], ["O", 0.6443, 0.9641, 0.1453], ["O", 0.6397, 0.577, 0.7628], ["O", 0.2412, 0.1502, 0.7976], ["B", 0.9319, 0.8937, 0.5295], ["O", 0.6679, 0.7962, 0.4864], ["O", 0.0244, 0.0743, 0.3659], ["O", 0.2457, 0.2581, 0.0893]]}, "structure_after_r2scan": {"lattice_angstrom": [[13.078, -0.311, -0.269], [-0.311, 12.456, -0.265], [-0.269, -0.265, 12.027]], "sites_fractional": [["O", 0.561, 0.754, 0.1702], ["B", 0.178, 0.7344, 0.6791], ["B", 0.5513, 0.7659, 0.5211], ["O", 0.8226, 0.958, 0.1561], ["O", 0.8479, 0.3755, 0.831], ["O", 0.7516, 0.635, 0.6117], ["O", 0.1477, 0.2087, 0.3739], ["O", 0.3353, 0.9497, 0.68], ["B", 0.4921, 0.2333, 0.0334], ["O", 0.7581, 0.6312, 0.2307], ["B", 0.5683, 0.4531, 0.5491], ["O", 0.0165, 0.315, 0.6919], ["O", 0.0937, 0.4239, 0.5146], ["Sn", 0.9538, 0.3691, 0.5421], ["O", 0.5235, 0.4931, 0.861], ["O", 0.5546, 0.2797, 0.9596], ["O", 0.2916, 0.2975, 0.5993], ["O", 0.5617, 0.6369, 0.3175], ["B", 0.8427, 0.897, 0.2453], ["O", 0.3247, 0.0649, 0.2111], ["O", 0.9936, 0.2001, 0.5396], ["O", 0.9405, 0.3759, 0.1952], ["Sn", 0.7777, 0.2426, 0.7581], ["O", 0.5013, 0.0231, 0.6495], ["O", 0.3044, 0.895, 0.4934], ["B", 0.7731, 0.6572, 0.1223], ["O", 0.8331, 0.4754, 0.5491], ["O", 0.6496, 0.9295, 0.6897], ["B", 0.7578, 0.3971, 0.5749], ["B", 0.1367, 0.9691, 0.053], ["B", 0.2767, 0.8212, 0.4106], ["Sn", 0.2581, 0.3031, 0.4408], ["O", 0.1029, 0.1434, 0.6825], ["O", 0.9377, 0.63, 0.6024], ["B", 0.1497, 0.4897, 0.4491], ["O", 0.1825, 0.9345, 0.1514], ["B", 0.5345, 0.5975, 0.4236], ["B", 0.9827, 0.2853, 0.149], ["O", 0.6405, 0.3048, 0.7882], ["B", 0.628, 0.2637, 0.8883], ["O", 0.2068, 0.0619, 0.0401], ["O", 0.4087, 0.1682, 0.9962], ["B", 0.9595, 0.8085, 0.3575], ["B", 0.3977, 0.0332, 0.6461], ["B", 0.2105, 0.3932, 0.8601], ["O", 0.0972, 0.7977, 0.6879], ["O", 0.831, 0.6376, 0.7929], ["Sn", 0.2701, 0.2203, 0.9605], ["O", 0.2386, 0.4529, 0.4106], ["B", 0.709, 0.0889, 0.9456], ["O", 0.3267, 0.5396, 0.7218], ["O", 0.5092, 0.8396, 0.589], ["O", 0.1733, 0.4738, 0.8035], ["B", 0.3586, 0.2274, 0.6477], ["O", 0.3474, 0.7916, 0.3344], ["B", 0.9798, 0.9102, 0.913], ["Sn", 0.4228, 0.4256, 0.7526], ["B", 0.2491, 0.0244, 0.144], ["B", 0.8396, 0.6022, 0.5571], ["B", 0.9683, 0.0936, 0.8604], ["O", 0.716, 0.7353, 0.0734], ["B", 0.6235, 0.5235, 0.8507], ["O", 0.9591, 0.8107, 0.8688], ["O", 0.8957, 0.8764, 0.6405], ["O", 0.6949, 0.5031, 0.9315], ["O", 0.1821, 0.7683, 0.4085], ["O", 0.6577, 0.4037, 0.5781], ["O", 0.2667, 0.7728, 0.6363], ["O", 0.9654, 0.8362, 0.4672], ["B", 0.7306, 0.9736, 0.1037], ["B", 0.2992, 0.8718, 0.6046], ["O", 0.4066, 0.6579, 0.2127], ["O", 0.057, 0.9257, 0.9953], ["O", 0.1221, 0.5908, 0.4254], ["O", 0.6957, 0.0106, 0.864], ["B", 0.6427, 0.7968, 0.1153], ["O", 0.1688, 0.6315, 0.7149], ["O", 0.0328, 0.2152, 0.2144], ["O", 0.7633, 0.8578, 0.3049], ["O", 0.9308, 0.5137, 0.3339], ["O", 0.5066, 0.2558, 0.1457], ["O", 0.8486, 0.6119, 0.0685], ["O", 0.9871, 0.4955, 0.9369], ["O", 0.938, 0.0194, 0.5288], ["O", 0.2416, 0.6338, 0.2849], ["B", 0.5076, 0.6843, 0.2299], ["O", 0.4962, 0.6693, 0.4964], ["Sn", 0.9878, 0.3396, 0.897], ["O", 0.7396, 0.0983, 0.6945], ["B", 0.1791, 0.6629, 0.3694], ["B", 0.9284, 0.406, 0.3038], ["O", 0.9188, 0.3321, 0.3831], ["O", 0.4242, 0.2672, 0.7305], ["B", 0.697, 0.0163, 0.7492], ["O", 0.4849, 0.4502, 0.6055], ["O", 0.3104, 0.369, 0.8799], ["O", 0.8283, 0.6353, 0.4362], ["O", 0.9229, 0.9977, 0.8837], ["O", 0.9767, 0.2648, 0.0379], ["Sn", 0.7155, 0.7193, 0.3574], ["B", 0.2281, 0.5496, 0.745], ["B", 0.0398, 0.2167, 0.6465], ["O", 0.9417, 0.8791, 0.2753], ["B", 0.0565, 0.1833, 0.3179], ["O", 0.3782, 0.2679, 0.36], ["B", 0.9097, 0.6145, 0.3601], ["B", 0.5543, 0.9307, 0.6424], ["B", 0.3295, 0.6953, 0.2748], ["O", 0.8076, 0.3046, 0.6021], ["O", 0.5699, 0.5019, 0.4454], ["O", 0.7229, 0.0695, 0.0534], ["Sn", 0.9538, 0.7515, 0.7135], ["B", 0.1415, 0.1294, 0.7891], ["O", 0.3549, 0.123, 0.609], ["O", 0.1417, 0.3195, 0.9047], ["B", 0.9752, 0.1024, 0.4732], ["O", 0.7105, 0.1966, 0.9178], ["Sn", 0.3724, 0.2188, 0.2054], ["O", 0.0739, 0.1017, 0.8674], ["O", 0.9627, 0.7013, 0.3242], ["O", 0.9186, 0.1837, 0.83], ["B", 0.7435, 0.6182, 0.7229], ["Sn", 0.8439, 0.5343, 0.9231], ["O", 0.6462, 0.9046, 0.1014], ["O", 0.6521, 0.5794, 0.757], ["O", 0.2419, 0.1438, 0.8157], ["B", 0.9327, 0.9105, 0.5445], ["O", 0.6437, 0.7886, 0.4767], ["O", 0.9911, 0.1069, 0.3643], ["O", 0.2643, 0.2804, 0.1136]]}, "run_times": ["r²SCAN and HSE06 on the channel's crystal in our DFT code (8 atoms): 8 s on 16 vCPUs (Intel Xeon).", "melt, quench and vibrations of the glass with PET-MAD, 6 runs (130 atoms): 2,606 to 3,241 s each on 4 vCPUs (AMD EPYC).", "r²SCAN relaxation of the glass in our DFT code, 6 runs (130 atoms): 393 to 1,575 s each on 16 vCPUs (Intel Xeon).", "levels of the glass in our DFT code, once with HSE06 and twice with dielectric-dependent PBE0, 6 runs (130 atoms): 357 to 1,425 s each on 16 vCPUs (Intel Xeon).", "melt and quench of the insulator on the channel with PET-MAD, 10 runs (297 atoms): 639 to 1,884 s each on 16 vCPUs (AMD EPYC, Intel Xeon).", "r²SCAN relaxation of the stack in our DFT code, 10 runs (393 atoms): 293 to 904 s each on 16 vCPUs (Intel Xeon)."]}